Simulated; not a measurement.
{"formula": "FeVSe2", "space_group": "P2_1/c", "property": "refractive index and optical absorption", "method": {"name": "r²SCAN+rVV10 by independent particles, moved to HSE06's gap, without excitons, local fields, phonons or spin–orbit coupling", "program": "dft", "known_error": "We have no test on magnets, and in our tests on 54 other crystals with direct gaps over 1.2 eV, it missed the refractive index measured below the gap by 3% on average."}, "notes": ["HSE06 can open a false gap in a magnetic chalcogenide, pnictide or intermetallic compound of V, Cr, Fe, Co or Ni that is really a metal, or make a real gap far too wide: in one of our tests three times the measured one.", "The onsets share the error of HSE06's gap. In our tests on 44 magnetic insulators of 3d metals, HSE06 missed the measured gap, mostly an edge of absorption, by 0.7 eV on average, and was usually too wide.", "The remaining notes are on the crystal's structure and ground state.", "r²SCAN's large moments can open a gap in a chalcogenide or pnictide of Fe, Co or Ni that is really a metal, as FeSe is, though a real gap may also be over twice as wide.", "r²SCAN+rVV10 can choose the wrong magnetic order, or give one to a crystal that really has none.", "r²SCAN puts the magnetic metals Cr, Fe and Co too low in energy beside many of their compounds, so this crystal's energy above the hull may be too high."], "caution": "Some of these results are doubtful; see the notes after them.", "structure": {"cell": {"a": 7.512, "b": 6.078, "c": 7.897, "beta": 118.32}, "sites": [["Fe", "4e", 0.132, 0.1272, 0.0662], ["V", "4e", 0.026, 0.5421, 0.819], ["Se", "4e", 0.2106, 0.733, 0.1443], ["Se", "4e", 0.3051, 0.2457, 0.3954]], "relaxed_in": "r²SCAN+rVV10", "starting_structure": "a guess, made by putting other elements into a known structure and scaling its cell"}, "values": {"refractive_index_at_long_wavelengths": 3.56, "electronic_permittivity": 12.6, "refractive_index_at_589_nm": 3.79, "refractive_index_at_589_nm_by_polarisation": {"at 13° from a": 3.39, "at 15° from c": 4.27, "along b": 3.82}, "birefringence_at_long_wavelengths": 1.061, "birefringence_at_589_nm": 0.879, "abbe_number": null, "onset_of_direct_absorption_at_1_per_μm_eV": 1.0, "onset_above_band_gap_eV": 0.0, "onset_of_direct_absorption_at_10_per_μm_eV": 1.5, "direct_absorption_at_589_nm_per_μm": 34, "efficiency_of_an_ideal_solar_cell_0.5_μm_thick_by_direct_absorption_percent": 31.1}, "ground_state": {"method": "r²SCAN+rVV10", "program": "dft", "energy_above_hull_meV_per_atom": 81, "magnetic_order": "antiferromagnetic", "kind_of_order_is_decided_in_this_method": false}, "notes_on_the_results": {"notes": ["Every transition is moved up by 0.78 eV, which makes the least direct gap 1.00 eV, as in HSE06. That is also its band gap.", "The transition across r²SCAN+rVV10's least direct gap is weak: its Kane energy 2|p|²/m is 0.08 eV, as a mean over polarisations. The first transition at that point whose mean Kane energy is 1 eV or more lies 2.18 eV higher.", "Some polarisation reaches 1 per μm at 1.00 eV, and at 1.64 eV all of them do, a spread of 0.64 eV. The first polarisation lies along c and the last nearly perpendicular to the bc plane, 84° apart.", "Up to 8 eV, the mean ε₂, smoothed by 0.1 eV, has peaks of 11 at 2.0 eV and 11 at 2.9 eV.", "Light of 589 nm lies above the direct gap, so the index there is the real part of a complex one, which we haven't tested and which can change fast with the wavelength. The mean index doesn't rise from 656 nm to 486, where it is 4.33 and 3.56, so it has no Abbe number.", "Sunlight (AM1.5G) offers 48.0 mA/cm² above the band gap of 1.00 eV, of which a film 500 nm thick on a mirror, with no reflection at its front, absorbs 47.3. With only the radiative loss of a perfect absorber with that gap, a film's efficiency would be 31.1%. That is as uncertain as the absorption near the edge.", "The shift exceeds the gap that it corrects, so the strength of the absorption near the edge is uncertain. Where that absorption is strong, the index is uncertain too, even at long wavelengths. In a magnet one shift for all transitions is crude, and those within an ion's own shell, which colour many such crystals, are missing. Local fields would lower the index and the absorption most for light polarised perpendicular to its layers. In our tests on four layered semiconductors, that index less the one within the layers was 0.2 to 0.6 too high, so a large birefringence may be half the real one, and a small one many times too small or of the wrong sign.", "The remaining notes are on the crystal's structure and ground state.", "The magnetic order is undecided, since the lowest states are too close to rank with confidence."]}, "run_times": {"this_property": ["HSE06 single point with band energies (32 atoms, 12 k-points, bands at 6 k-points, spin-polarised): 65 s on 32 vCPUs (AMD EPYC).", "r²SCAN+rVV10 single point with independent-particle optics (32 atoms, 60 k-points, 30-point k-mesh for the optics, 446 bands, k·p interpolation between the k-points, spin-polarised): 3.1 min on 16 vCPUs (AMD EPYC).", "r²SCAN+rVV10 single point with independent-particle optics (32 atoms, 60 k-points, 1 k-point for the optics, 119 empty bands, spin-polarised): 1.8 min on 16 vCPUs (AMD EPYC).", "Together these used 1.9 vCPU-hours."]}}